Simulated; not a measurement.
{"formula": "LaNi2", "space_group": "Fd-3m", "property": "dilute substitutional solute", "of": {"solute": "Pt"}, "method": {"name": "r²SCAN supercell, relaxed in a fixed cell and corrected for its strain", "program": "dft", "known_error": "In pure non-magnetic metals, plain r²SCAN missed 22 measured heats of solution by 0.13 eV on average and up to 0.5, 32 changes of volume by 0.6 Å³ and up to 3.8, with transition metals' the worst, and 18 bindings with a vacancy by 0.07 eV and up to 0.2, and all three heats at saturation were 0.3 to 0.7 eV too high; no compound was checked."}, "notes": ["One atom of Pt took the place of one of Ni or La in a supercell of 48 atoms that repeats every 10.3 Å, and the atoms were relaxed in the fixed cell. Each of two unlike sites was calculated."], "structure": {"origin_choice": 2, "cell": {"a": 7.311}, "sites": [["La", "8a", 0.125, 0.125, 0.125], ["Ni", "16d", 0.5, 0.5, 0.5]], "relaxed_in": "r²SCAN", "starting_structure": "a calculated one from the Materials Project"}, "values": {"replaces": "Ni", "heat_of_solution_from_its_element_eV": -1.84, "chemical_potential_of_the_replaced_atom_for_that_heat_from_its_element_eV": -0.3, "heat_of_solution_at_saturation_eV": 0.49, "change_of_volume_Å3_per_solute_atom": 6.6, "strongest_binding_with_a_neighbouring_vacancy_that_is_not_rare_at_that_chemical_potential_eV": 0.0, "that_vacancy_is_of": "La"}, "ground_state": {"method": "r²SCAN", "program": "dft", "energy_above_hull_meV_per_atom": 25, "magnetic_order": "none"}, "notes_on_the_results": {"notes": ["Its heat of solution on Ni is −1.84 eV, counted from fcc Pt (space group Fm-3m), so dissolving it gives off heat. By these energies the host lies above a mixture of other phases, and so can't grow in equilibrium. The conditions that those would set stand in for its growth, with a chemical potential, counted from the element at 0 K, of −0.30 eV for Ni. The heat would be −1.13 eV on La. At saturation the heat on Ni is 0.49 eV, with chemical potentials, counted from the elements at 0 K, of −2.32 eV for Pt and −0.30 eV for Ni, in equilibrium with solid LaNi from the Materials Project, solid La₇Ni₁₆ from the Materials Project and solid La₄Pt₃ from Alexandria. That heat depends on how stable solid La₄Pt₃ really is, for which only a predicted structure was used. The higher the heat at saturation, the less dissolves. The host lies 25 meV per atom above its competing phases of other formulas, and is taken as level with them for the chemical potentials, which is a convention: setting them by the host and some of those phases could move a heat by many times that much.", "With the Pt on Ni, relaxing moves the nearest atoms: 6 Ni by 0.05 Å outwards; 6 La by 0.05 Å outwards. The Pt stays on the site, and as nearest neighbours has 6 Ni at 2.64 Å and 6 La at 3.08 Å. By the cell's stress and the host's bulk modulus, each atom of Pt would swell the crystal by 6.6 Å³, or 40% of a mean atom's volume. For the fixed cell's strain, 0.01 eV has been taken off its energy there. The Pt has next to no moment.", "On La the Pt would change the volume by −9.8 Å³, and has 4 La at 2.88 Å and 12 Ni at 3.03 Å.", "Its binding energy with a vacancy of La at 3.03 Å is 0.00 eV, which is too little to tell from none. There the Pt, which is on Ni, hardly moves towards the empty site or away. With other neighbours it is 0.07 eV for Ni at 2.58 Å. Each is counted from the solute and the vacancy in cells of their own, with every cell corrected for its strain. A lone vacancy takes −0.90 eV on La and 1.25 eV on Ni, in the growth for which the heat of solution is given. A kind that takes over 0.3 eV more than the cheapest is rare, and its binding doesn't count. In the cell that gives the binding of 0.00 eV, one Ni lies 5.8 Å away, about as far as the supercell reaches, yet its bond to one La, which is 4.7 Å from the defect, goes from 3.03 to 2.80 Å. So the distortion may be that of the defect and its copies together, and a lone one's may differ.", "No site between the atoms was calculated. Each cell was relaxed again after the Pt, or a lone vacancy's neighbour, had been pushed 0.3 Å off its place, so that no symmetry could hold it. That gained no more than 0.02 eV. A lower form may still have been missed. Zero-point motion and the entropy of vibrations are left out."]}, "run_times": {"this_property": ["Choice of a supercell: 3 s on 16 vCPUs (AMD EPYC).", "r²SCAN single point, 3 runs (6 atoms, 12×12×12 k-mesh): 11 to 16 s each on 4 vCPUs (Intel Xeon), summing to 38 s.", "r²SCAN single point, 14 runs: from 19 s (48 atoms, 3×3×3 k-mesh, spin-polarised) to 6.1 min (47 atoms, 6×6×6 k-mesh) on 16 vCPUs, summing to 26 min.", "r²SCAN relaxation in a fixed cell, 18 runs (3×3×3 k-mesh): from 17 s to 3.5 min (both of those: 47 atoms, 5 steps) on 16 vCPUs, summing to 25 min.", "Together these used 14 vCPU-hours.", "Its runs, timed or not, include those on the perfect crystal, but not any shared ones behind its elements' energies and its competing phases."]}}